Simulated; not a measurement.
{"formula": "Zr4RhC2", "space_group": "Cmcm", "property": "plasma frequency and Fermi velocity", "method": {"name": "r²SCAN", "program": "The DFT code and BoltzTraP2 26.3.1", "known_error": "In our tests on 28 metals, its plasma frequencies missed the measured ones by 13% in the median and were mostly too high, most of all in the magnets Fe and FeSn, at 1.7 and 2.6 times the measured."}, "notes": ["BoltzTraP2 interpolated the bands from 420 irreducible k-points. The sums over the Fermi surface are at 300 K, without spin–orbit coupling. The plasma frequency is Drude's, unscreened. All electrons are taken to have one mean free path λ, which isn't calculated. Correlations that make electrons heavier are left out."], "values": {"plasma_frequency_eV": 2.73, "rms_fermi_velocity_1e5_m_per_s": 3.51, "resistivity_times_mean_free_path_1e-16_ohm_m2": 25.7, "lowest_plasma_frequency_eV": 1.9, "highest_plasma_frequency_eV": 3.89, "resistivity_times_mean_free_path_along_best_axis_1e-16_ohm_m2": 14.7, "resistivity_times_mean_free_path_along_worst_axis_1e-16_ohm_m2": 45.2}, "structure": {"cell": {"a": 3.356, "b": 11.232, "c": 12.048}, "sites": [["Zr", "4a", 0, 0, 0], ["Zr", "4c", 0, 0.4325, 0.25], ["Zr", "8f", 0, 0.269, 0.6083], ["Rh", "4c", 0, 0.1094, 0.25], ["C", "8f", 0, 0.3649, 0.0601]], "relaxed_in": "r²SCAN", "starting_structure": "a calculated one from the Alexandria database"}, "ground_state": {"method": "r²SCAN", "program": "dft", "energy_above_hull_meV_per_atom": 56, "magnetic_order": "none"}, "notes_on_the_results": {"notes": ["The plasma frequency is 3.89 eV along a, 1.90 along b and 1.90 along c, with a root mean square of 2.73. On their own k-mesh, these sums have 0.38 states per eV and atom at the Fermi level.", "The resistivity times λ is 14.7 × 10⁻¹⁶ Ω m² along a, 37.6 along c and 45.2 along b, with a harmonic mean of 25.7."]}, "run_times": {"this_property": ["r²SCAN single point with band energies, 5 runs (14 atoms, 192 k-points): from 9 s (bands at 68 k-points) to 28 s (bands at 320 k-points) on 16 vCPUs (AMD EPYC), summing to 99 s.", "BoltzTraP2, band interpolation and Boltzmann transport, 3 runs (14 atoms): from 3 s (8 bands, 68 irreducible k-points) to 4 s (9 bands, 420 irreducible k-points) on 4 vCPUs (AMD EPYC), summing to 11 s.", "Together these used 27 vCPU-minutes."]}}